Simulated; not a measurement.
{"formula": "Mg2Ga2Se2S3", "space_group": "P-3m1", "property": "orbital make-up of the electronic states", "method": {"name": "r²SCAN+rVV10, with Löwdin's projections of the states", "program": "our DFT code", "known_error": "In our tests on 61 crystals, our DFT code and VASP agreed within 0.05 eV on a centre and 1 point on a share nine times in ten, but another choice of orbitals often changes a share by 10 to 60% of itself, and typically moves a centre by 0.1 eV, or by 0.3 for an early metal's d and 0.7 for a metal's p."}, "notes": ["Our DFT code projects the states on free atoms' orbitals, made orthogonal by Löwdin's method, and our own script averages over energy, so counts and shares are approximate.", "A shell's centre is the mean energy of the middle 80% of its filled states, over all its element's atoms, and its marks are the means around their 10% and 90% points. Its count includes its share of the bonds, so a formally empty shell has one too.", "Energies are from the valence-band top, and states are counted down to −17 eV. A shell may have gaps between its marks, so its centre is a mean and needn't be a level. Weight in a distant band can pull a mark far out, and the centre too.", "The shares of the highest filled and the lowest empty state are means over any states that are degenerate with them. Those within 0.3 eV can differ, since a flatter band nearby can outweigh that state.", "The rest of the states lies in shells that aren't named, such as most elements' outer s, or in no orbital, as between the atoms. Most metals' empty p shells aren't projected on, so their neighbours' counts and shares take in part of that weight.", "These states are calculated without spin–orbit coupling, which would split Se 4p.", "The remaining notes are on the crystal's structure and ground state.", "The gap in r²SCAN+rVV10 is typically 20 to 30% too narrow, by our tests."], "structure": {"cell": {"a": 3.777, "c": 15.534}, "sites": [["Mg", "2d", "1/3", "2/3", 0.0964], ["Ga", "2d", "1/3", "2/3", 0.6789], ["Se", "2d", "1/3", "2/3", 0.3934], ["S", "1a", 0, 0, 0], ["S", "2d", "1/3", "2/3", 0.8193]], "relaxed_in": "r²SCAN+rVV10", "starting_structure": "a calculated one, made by putting other elements into a structure from the Materials Project or the Crystallography Open Database and relaxing it with the learned potential PET-OMat"}, "values": {"filled_shells": {"Ga 4s": {"electrons_per_atom": 1.0, "centre_eV": -7.42, "lower_mark_eV": -13.5, "upper_mark_eV": -4.5}, "Ga 4p": {"electrons_per_atom": 1.7, "centre_eV": null, "lower_mark_eV": null, "upper_mark_eV": -1.9}, "Se 4p": {"electrons_per_atom": 4.4, "centre_eV": -2.84, "lower_mark_eV": null, "upper_mark_eV": -1.2}, "S 3p": {"electrons_per_atom": 5.2, "centre_eV": -1.95, "lower_mark_eV": -4.3, "upper_mark_eV": -0.5}}, "shares_within_0.3_eV_of_the_valence_band_top_percent": {"S 3p": 91, "Se 4p": 7, "the rest": 2}, "shares_within_0.3_eV_of_the_conduction_band_bottom_percent": {"Ga 4s": 40, "Se 4p": 14, "Ga 4p": 13, "S 3p": 8, "the rest": 25}, "shares_of_the_highest_filled_state_percent": {"S 3p": 92, "Se 4p": 6, "the rest": 2}, "shares_of_the_lowest_empty_state_percent": {"Ga 4s": 43, "Ga 4p": 14, "Se 4p": 10, "S 3p": 5, "the rest": 29}}, "ground_state": {"method": "r²SCAN+rVV10", "program": "our DFT code", "energy_above_hull_meV_per_atom": 2, "magnetic_order": "none"}, "notes_on_the_results": {"notes": ["Part of Ga 4p lies far down, among the s bands, which pull its lower mark down to −13.1 eV, and can pull its centre too, which comes out at −5.85 eV, so neither is given as a value.", "Part of Se 4p lies far down, among the s bands, which pull its lower mark down to −6.0 eV, so that isn't given as a value."]}, "run_times": {"this_property": ["Our DFT code, r²SCAN+rVV10 single point with density of states (9 atoms, 192 k-points, 1,156-point k-mesh for the density of states): 15 s on 16 vCPUs (AMD EPYC)."]}}